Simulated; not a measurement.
{"formula": "ThIr2Si2", "space_group": "P4/nmm", "property": "optical response and colour of a metal", "method": {"name": "r²SCAN", "program": "dft", "known_error": "In our tests on 21 metals, its reflectance near 633 nm missed the measured one by 4 percentage points in the median, but by 19 to 28 in copper, TiN and AuAl₂, and in an earlier test by 38 in VN."}, "notes": ["The spectrum is that of independent particles, without local fields or spin–orbit coupling. The free electrons' damping isn't calculated, but taken as 0.1 eV. The transitions between bands are smeared by 0.1 eV, and their lifetimes, which would smooth peaks and dips, are left out.", "A reflectance is a flat surface's at normal incidence, and the colour is that of its mirror reflection in daylight. They and ε are means over polarisations. The film is free-standing and has that mean ε, and the sunlight is AM1.5G. The sphere is far smaller than the wavelength, and a value for a range is a mean over photon energy.", "The lowest plasmon is taken as the first energy at which ε₁ rises through zero with an ε₂ under 2, or under 5 if that zero is sharp. The strongest peak of energy loss can lie far higher. Over 8 eV ε₁ often grazes zero, so the plasmon can be many eV wide, and another zero could have counted. Its energy hasn't been tested against measurement."], "values": {"unscreened_plasma_energy_of_free_electrons_eV": 3.6, "least_unscreened_plasma_energy_over_polarisations_eV": 1.8, "polarisation_of_plasmon_and_onset": "across c", "lowest_plasmon_eV": 17.74, "interband_onset_eV": null, "reflectance_percent": {"450 nm": 45, "550 nm": 44, "633 nm": 45, "650 nm": 47}, "permittivity_at_633_nm": {"ε1": 5.1, "ε2": 15}, "interband_ε2": {"0.5 eV": 34, "0.75 eV": 22, "1 eV": 21, "1.25 eV": 20, "1.5 eV": 19, "2 eV": 14, "3 eV": 15, "5 eV": 10}, "colour_CIELAB": {"L*": 72, "a*": 2, "b*": -1, "C*": 3}, "sunlight_absorbed_by_an_opaque_piece_percent": 50, "daylight_through_a_10_nm_film_percent": 30, "width_of_hyperbolic_range_eV": 0.0, "absorption_of_a_small_sphere_in_water_um2_per_um3": {"400 to 700 nm": 12, "700 to 1350 nm": 6.3}, "mean_interband_ε2_from_800_to_2500_nm": 22}, "structure": {"origin_choice": 2, "cell": {"a": 4.18, "c": 9.923}, "sites": [["Th", "2c", 0.25, 0.25, 0.2567], ["Ir", "2a", 0.75, 0.25, 0], ["Ir", "2c", 0.25, 0.25, 0.6263], ["Si", "2b", 0.75, 0.25, 0.5], ["Si", "2c", 0.25, 0.25, 0.8701]], "relaxed_in": "r²SCAN", "starting_structure": "a calculated one from the Materials Project"}, "ground_state": {"method": "r²SCAN", "program": "dft", "energy_above_hull_meV_per_atom": 0, "magnetic_order": "none"}, "notes_on_the_results": {"notes": ["The free electrons' plasma energy is 3.60 eV (4.2 across c and 1.8 along c). The plasmon is given for light polarised across c, where the crystal conducts best. That polarisation's ε₁ first rises through zero at 1.02 eV, but with an ε₂ of 19 that is too damped to count as a plasmon. The lowest zero that is sharp, or has little loss, is the plasmon at 17.74 eV.", "Up to 8 eV, the mean ε₂ of the transitions between bands has a local peak of 13 at 5.4 eV. For light polarised across c, the ε₂ of the transitions between bands is already over 1 at 0.3 eV, the lowest energy that is looked at, so no onset is given. A clear window, in which it stays under 1 just above the plasmon, is looked for only where the plasmon lies under 5 eV.", "At 633 nm, by axis, ε is 8.1 + 14i across c and −0.81 + 17i along c. Depending on the polarisation, it reflects 42% across c and 52% along c, a contrast of 10 points.", "Between 0.5 and 5 eV, a small sphere of it in water absorbs with its most prominent peak at 4.62 eV, where its cross-section for each volume is 38 μm² per μm³ and ε is 1.7 + 9.8i for the polarisation that absorbs most. The sphere's plasmon needs ε₁ near −3.5 and a small ε₂.", "From 5.92 eV to 7.11 eV, ε₁ is negative for one polarisation and positive for another, and that is the widest of several such stretches. But to count as hyperbolic it has to be larger in size than ε₂ in both, and no such range is 0.05 eV wide. Within that stretch it comes nearest at 6.44 eV, where ε is 1.8 + 8.4i across c and −1.3 + 9.4i along c."]}, "run_times": {"this_property": ["r²SCAN single point with independent-particle optics (10 atoms, 384 k-points, 96 empty bands): 21 min on 4 vCPUs (Intel Xeon 6975P-C)."]}}